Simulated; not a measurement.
{"formula": "Na2CaHfS4", "space_group": "P2/m", "property": "refractive index and optical absorption", "method": {"name": "r²SCAN by independent particles, moved to HSE06's gap, without excitons, local fields, phonons or spin–orbit coupling", "program": "dft", "known_error": "In our tests on 54 crystals with direct gaps over 1.2 eV, it missed the refractive index measured below the gap by 3% on average, while Abbe numbers were about a quarter too high, and absorption near the edge was often only half the measured."}, "notes": ["The onsets share the error of HSE06's gap. In our tests on 150 semiconductors to which it gave 1 to 4 eV, HSE06 missed the measured gap by 0.3 eV on average, and was up to about 1 eV too narrow in ionic ones.", "The remaining notes are on the crystal's structure and ground state.", "The gap in r²SCAN is typically 20 to 30% too narrow, by our tests."], "structure": {"cell": {"a": 6.792, "b": 3.847, "c": 6.926, "beta": 108.32}, "sites": [["Na", "1a", 0, 0, 0], ["Na", "1e", 0.5, 0.5, 0], ["Ca", "1f", 0, 0.5, 0.5], ["Hf", "1g", 0.5, 0, 0.5], ["S", "2m", 0.2682, 0, 0.7242], ["S", "2n", 0.2797, 0.5, 0.2804]], "relaxed_in": "r²SCAN", "starting_structure": "a calculated one from the Alexandria database"}, "values": {"refractive_index_at_long_wavelengths": 2.29, "electronic_permittivity": 5.24, "refractive_index_at_589_nm": 2.44, "refractive_index_at_589_nm_by_polarisation": {"at 41° from c": 2.29, "at 23° from a": 2.5, "along b": 2.53}, "birefringence_at_long_wavelengths": 0.163, "birefringence_at_589_nm": 0.241, "abbe_number": null, "onset_of_direct_absorption_at_1_per_μm_eV": 2.47, "onset_above_band_gap_eV": 0.28, "onset_of_direct_absorption_at_10_per_μm_eV": 3.69, "direct_absorption_at_589_nm_per_μm": 0, "efficiency_of_an_ideal_solar_cell_0.5_μm_thick_by_direct_absorption_percent": 11.2}, "ground_state": {"method": "r²SCAN", "program": "dft", "energy_above_hull_meV_per_atom": 33, "magnetic_order": "none"}, "notes_on_the_results": {"notes": ["Every transition is moved up by 0.58 eV, which makes the least direct gap 2.19 eV, as in HSE06. That is also its band gap.", "The transition across r²SCAN's least direct gap, at Γ, is weak: its Kane energy 2|p|²/m is 0.13 eV, as a mean over polarisations. The first transition at that point whose mean Kane energy is 1 eV or more lies 1.44 eV higher.", "Some polarisation reaches 1 per μm at 2.29 eV, and at 3.81 eV all of them do, a spread of 1.52 eV. The first polarisation lies along b and the last at 33° from c, 90° apart. In between, the strongest absorption falls back to 2.0 per μm, at 3.44 eV.", "Up to 9 eV, the mean ε₂, smoothed by 0.1 eV, has peaks of 0.31 at 2.8 eV, 9.8 at 4.2 eV and 7.1 at 7.0 eV.", "The mean index rises by 0.1291 from 656 to 486 nm, for an Abbe number of 11.2, which doesn't count, since the crystal absorbs at or near those wavelengths.", "Sunlight (AM1.5G) offers 10.8 mA/cm² above the band gap of 2.19 eV, of which a film 500 nm thick on a mirror, with no reflection at its front, absorbs 6.5. With only the radiative loss of a perfect absorber with that gap, a film's efficiency would be 11.2%."]}, "run_times": {"this_property": ["HSE06 single point with band energies (8 atoms, 54 k-points, bands at 3 k-points): 20 s on 16 vCPUs (Intel Xeon).", "r²SCAN single point with independent-particle optics (8 atoms, 96 k-points, 24-point k-mesh for the optics, 82 bands, k·p interpolation between the k-points): 46 s on 4 vCPUs (Intel Xeon).", "r²SCAN single point with independent-particle optics (8 atoms, 96 k-points, 1 k-point for the optics, 24 empty bands): 14 s on 4 vCPUs (Intel Xeon).", "Together these used 9.3 vCPU-minutes."]}}